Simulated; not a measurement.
{"formula": "K3NiO2", "space_group": "P4_2/mnm", "property": "effective masses", "method": {"name": "r²SCAN without spin–orbit coupling or phonons, as the bare bands' conductivity masses, averaged over each edge's carriers at 300 K", "program": "The DFT code and BoltzTraP2 26.3.1", "known_error": "We have no test on magnets or on bands as narrow as its electrons' and holes', whose masses depend strongly on the functional, and whose real carriers often hop as small polarons."}, "notes": ["A carrier's mass is the harmonic mean over directions.", "The distance to the next band is the least at one k-point, among the states within 0.1 eV of the edge.", "A density-of-states mass is that of one band with both spins which would hold as many carriers.", "The moments are held in their order, which a real crystal may have lost at 300 K. Another order, even of nearly the same energy, can halve or double a heavy mass.", "Values are capped at 50 mₑ. A heavier mass is only rough, and the interpolation's noise can make it far too light.", "Coordinates of k are in the reciprocal axes of the conventional cell.", "The remaining notes are on the crystal's structure and ground state.", "r²SCAN can choose the wrong magnetic order, or give one to a crystal that really has none."], "caution": "Some of these results are doubtful; see the notes after them.", "structure": {"cell": {"a": 6.048, "c": 6.901}, "sites": [["K", "2a", 0, 0, 0], ["K", "4d", 0, 0.5, 0.25], ["Ni", "2b", 0, 0, 0.5], ["O", "4f", 0.2951, 0.2951, 0]], "relaxed_in": "r²SCAN", "starting_structure": "a calculated one from the Materials Project"}, "values": {"electron_mass_mₑ": 6.5, "electron_masses_by_direction_mₑ": {"in the ab plane": 5.2, "along c": 13}, "electron_density_of_states_mass_mₑ": 5.2, "effective_density_of_conduction_states_at_300_K_per_cm3": 3e+20, "conduction_bottom_at": "A", "distance_to_the_next_conduction_band_of_its_spin_eV": 0.0, "distance_to_the_conduction_bottom_of_the_other_spin_eV": 0.55, "hole_mass_mₑ": 31, "hole_masses_by_direction_mₑ": {"in the ab plane": 26, "along c": "over 50"}, "hole_density_of_states_mass_mₑ": 21, "effective_density_of_valence_states_at_300_K_per_cm3": 2.5e+21, "valence_top_at": "near k = (0.18, 0.18, 0)", "distance_to_the_next_valence_band_of_its_spin_eV": 0.0, "distance_to_the_valence_top_of_the_other_spin_eV": 0.5}, "ground_state": {"method": "r²SCAN", "program": "dft", "energy_above_hull_meV_per_atom": 0, "magnetic_order": "ferromagnetic", "kind_of_order_is_decided_in_this_method": false}, "notes_on_the_results": {"notes": ["Two bands of one spin meet at the conduction bottom.", "Holes, whose edge lies at a point near k = (0.18, 0.18, 0): 25.8 mₑ in the ab plane and 51 along c, with a harmonic mean of 30.9. Their density-of-states mass, that of one band with both spins which would hold as many carriers as all their valleys do, is 21.4 mₑ. At the edge's own wavevector, the next band of its spin lies 0.11 eV lower. Among the states within 0.1 eV of the edge, that vertical distance falls to zero. The other spin's edge lies about 0.50 eV lower.", "HSE06 puts the conduction bottom at Γ, so the electrons' masses may differ from these.", "The gap of these bands, 0.84 eV, is well under HSE06's, 2.68, but HSE06 can overstate the gaps of such compounds, so either may be the nearer.", "The remaining notes are on the crystal's structure and ground state.", "The magnetic order is undecided, since the lowest states are too close to rank with confidence.", "The gap depends on the order: in r²SCAN and on the same k-points, another state, with opposed spins and no net moment, has a gap that is 0.09 eV wider.", "Without a U, the gap in r²SCAN of a compound with moments on an open d shell can be several times too narrow."]}, "run_times": {"this_property": ["r²SCAN single point with band energies, 5 runs (12 atoms, 144 k-points, spin-polarised): from 8 s (bands at 39 k-points) to 24 s (bands at 320 k-points) on 16 vCPUs (AMD EPYC), summing to 86 s.", "r²SCAN single point with band energies (12 atoms, 144 k-points, bands at 1 k-point, spin-polarised): 12 s on 4 vCPUs (AMD EPYC).", "BoltzTraP2, band interpolation and Boltzmann transport (12 atoms, 5 bands, 158 irreducible k-points): 3 s on 4 vCPUs (AMD EPYC).", "Together these used 24 vCPU-minutes."]}}